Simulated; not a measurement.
{"property": "core-level binding energies and their shifts (XPS)", "surface": "α-cristobalite SiO₂(101) with 4.9 single silanols per nm²", "species": "Ru(C6H6)(chd) ((benzene)(1,3-cyclohexadiene)ruthenium), adsorbed whole. No atom of it is within bonding distance of the surface, and it has no ordinary hydrogen bond.", "structure_from": "r²SCAN+rVV10 in our DFT code relaxed it, after a search with a learned potential. It's the lowest structure found in which the adsorbate stays whole, and its reactions, which may lead lower, weren't searched for. In that functional it lies at -0.84 eV from the clean slab and the free adsorbate.", "series": ["Core levels after adsorption of compounds of Ru on α-cristobalite SiO₂(101) with 4.9 single silanols per nm², changing the ligands", "Core levels after adsorption of Ru(C6H6)(chd) on hydroxylated crystalline oxides, changing the oxide", "Core levels after adsorption of Ru(C6H6)(chd) on the metals, nitrides and oxides that meet in selective deposition, changing the surface"], "slab": "The slab was cut from the bulk crystal, with two sheets of tetrahedra. Its lowest layers are held at the bulk's places, and their cut bonds are capped with H. Its top was annealed with the learned potential PET-MAD-S 1.6, and r²SCAN+rVV10 then chose among several forms. Here its cell has 64 O, 32 Si, 30 H, Ru and 12 C in all, on 1.63 nm², which makes 0.61 of the added species per nm².", "definition": "A binding energy is the energy that takes one electron out of that atom's core shell, with the other electrons relaxed and the nuclei held, as in the main line of an X-ray photoelectron spectrum (XPS). It counts from the clean face's vacuum level, with the substrate's own lines held where they are on the clean face, as spectra are aligned in practice. A measured spectrum counts from the sample's Fermi level, and so lies several eV lower, so it's the distances between the lines here, the substrate's included, that compare with one. A shift is this line less the other, so that a positive one is a higher binding energy. Its initial-state part is the change in the depth of the shell's Kohn–Sham level without a hole, and its final-state part is the rest, which is negative where the hole is better screened. Satellites, multiplets and vibrations are left out.", "method": "Plane-wave PAW DFT in VASP 6.6.1, in r²SCAN, HSE06 and PBEsol, all on that one structure, with a cutoff of 450 eV, real-space projectors, Gaussian smearing of 0.05 eV, the Γ point, and the Coulomb kernel cut off across the vacuum. The PAW files are O, Si_GW, H, Ru and C. Each energy is the difference of two self-consistent total energies, with and without the hole (ΔSCF). The hole is spherical and has no spin, and the rest of the core is frozen. The runs have no spin. The electron leaves the slab. Our own classical correction turns the thin slab, with a hole in every cell, into a thick solid with one hole. It treats the hole as a charge in a layered dielectric (after Komsa and Pasquarello, Phys. Rev. Lett. 110, 095505, 2013), whose permittivity is the slab's own answer to a field in r²SCAN. With a hole the bands' fillings are held, with few or no empty bands, so VASP's warnings of too few bands and of their order are expected. The energy is minimised until a step gains under 3 meV, or for at most 16 steps (twice, if those still gain over 30), in PBEsol from the ground state's orbitals, and then in each other functional from the last one's. That aims at the state which grows out of the ground state, though where the hole pulls an empty level down, electrons can drift into it. Charges are Bader's, from critic2, and count the hole's own. They're only a rough guide to a shift, since a hole makes its atom's basin swell, and the border between two atoms of one element moves easily. So a species' gain of Bader electrons overstates what the hole draws from the slab, most of all where its atom is bonded to the surface. A bond here is a distance within about 0.4 Å of the sum of two covalent radii.", "scale": "The calculation gives only differences, so each functional is made to match one measured line of each element, which no shift depends on: Ru 3d5/2 at 280 eV from the Fermi level in ruthenium (as given by the X-Ray Data Booklet), with HSE06 made to match r²SCAN on RuCp2 gas instead; C 1s at 290.84 eV in CH4 gas (as given by Wang and Chong, 2025); O 1s at 539.9 eV in H2O gas (as given by Ozaki et al., 2016); Si 2p3/2 at 107.1 eV in SiH4 gas (our estimate from the 107.3 eV that Ozaki et al., 2016 give for Si 2p, which we take for the doublet's centre). ", "known_errors": "Our lab check was on OH, water and small molecules on oxides, half of them on TiO₂. r²SCAN missed 14 measured shifts between two lines of one element in one sample by 0.30 eV on average, or 11% of their mean size (HSE06 by 0.31 eV and PBEsol by 0.29 eV), and by 1.1 at most, and had the right sign in 14 of the 14 of 0.2 eV or more. It missed 4 distances between lines of unlike elements by 0.34 eV on average, or 0.16% (HSE06 by 0.26 eV and PBEsol by 0.53 eV), and by 0.5 at most. That met our own marks. It had no case like this one, with such a species on this sort of substrate, so these values' errors may be larger. A transition metal's own line in a compound is less sure: r²SCAN missed 6 measured shifts of Ti, Cr, Fe and Co between gases by 0.45 eV on average, or 18% (HSE06 by 0.30 eV). The scale of Ru is set in a metallic crystal, and carries over to other materials less well. On such scales r²SCAN's binding energies of gases were off from measurements by -0.1 to +0.1 eV for Sn, -1.2 to -0.3 eV for Ti, -1.1 to -0.3 eV for Cr, +0.3 to +0.4 eV for Fe and +0.2 to +0.9 eV for Co (at most 0.3%), and no other element was tested. A distance between such a line and another element's has that error too, and shifts between like compounds should be surer. On the molecules by which we chose the PAW files, r²SCAN's shifts differed on average from those of all-electron PySCF, whose whole core relaxes, by 0.34 eV for Ru (5%; 3 molecules; 0.07 eV in the final-state part alone), 0.05 eV for C (1%; 10 molecules; 0.03 eV in the final-state part alone), 0.03 eV for O (2%; 8 molecules; 0.05 eV in the final-state part alone) and 0.18 eV for Si (7%; 6 molecules; 0.11 eV in the final-state part alone). In tests on a few insulators and semiconductors, a line moved by 0.03 eV on average and 0.16 at most with the holes twice as far apart, at the same coverage (21 holes, in PBEsol); by 0.03 eV on average and 0.10 at most with a thicker slab (9 holes, in PBEsol); by 0.01 eV on average and 0.08 at most with a finer k-mesh (15 holes, in PBEsol); by 0.03 eV on average and 0.13 at most with a cutoff of 600 eV and exact projectors (9 holes, in r²SCAN). Between our thin slabs of one compound, the distance of the substrate's own lines from each other varies by up to about 0.4 eV (0.7 in SrTiO₃). No shift of a surface species from a free molecule was checked against measurements, and such a one also has the error of the face's vacuum level. The lines are for this coverage, and include the field of the species in the other cells. In three PBEsol tests outside metals, a quarter of the coverage moved a line by 0.14 to 0.37 eV, or 14 to 27% of the species' change to the vacuum level. A line also depends on its structure: bonds 0.02 Å shorter moved one molecule's Hf 4f by 0.22 eV.", "substrate": {"about": "Its own lines are of a hole on one atom near the clean slab's middle, which is only 4 Å under its outermost atoms, moved by their initial-state shifts to the mean of that element's atoms there.", "binding_energy_eV": {"Si 2p3/2": {"r²SCAN": 108.64, "HSE06": 108.69, "PBEsol": 108.4}, "O 1s": {"r²SCAN": 537.97, "HSE06": 537.95, "PBEsol": 537.94}}, "electronic_permittivity_in_the_slab's_middle_in_r²SCAN": 2.2, "change_of_the_vacuum_level_from_the_clean_face's_in_r²SCAN_eV": -0.5}, "lines": [{"line": "Ru 3d5/2", "atom": "Ru1", "which_is": "Ru in Ru(C6H6)(chd) (which has no bond to the surface), bonded to 10 C", "atoms_like_it_with_itself": 1, "bond_lengths_ang": {"C": "2.13 to 2.26"}, "height_over_the_clean_face's_outermost_heavy_atom_ang": 2.4, "binding_energy_eV": {"r²SCAN": 285.51, "HSE06": 285.42, "PBEsol": 285.48}, "shifts": [{"from": "free Ru(C6H6)(chd)'s Ru bonded to 10 C", "eV": {"r²SCAN": 0.17, "HSE06": 0.15, "PBEsol": 0.14}, "initial-state_part_in_r²SCAN_eV": 0.75, "final-state_part_in_r²SCAN_eV": -0.58}], "in_r²SCAN": {"bader_charge_without_and_with_the_hole_e": [0.56, 0.29], "species'_gain_of_bader_electrons_with_the_hole": 0.07, "correction_for_the_hole's_images_already_included_eV": 2.31}}, {"line": "C 1s", "atom": "C2", "which_is": "C in Ru(C6H6)(chd) (which has no bond to the surface), bonded to H, 2 C and Ru", "atoms_like_it_with_itself": 4, "bond_lengths_ang": {"H": [1.09], "C": [1.44, 1.52], "Ru": [2.16]}, "height_over_the_clean_face's_outermost_heavy_atom_ang": 1.9, "binding_energy_eV": {"r²SCAN": 289.36, "HSE06": 289.35, "PBEsol": 289.56}, "shifts": [{"from": "free Ru(C6H6)(chd)'s C bonded to H, 2 C and Ru (the one at 289.13 eV in r²SCAN, 1.43, 1.52 and 2.16 Å from its heavy neighbours)", "eV": {"r²SCAN": 0.24, "HSE06": 0.24, "PBEsol": 0.2}, "initial-state_part_in_r²SCAN_eV": 0.85, "final-state_part_in_r²SCAN_eV": -0.61}], "in_r²SCAN": {"bader_charge_without_and_with_the_hole_e": [-0.09, -1.13], "species'_gain_of_bader_electrons_with_the_hole": 0.06, "range_of_the_like_atoms'_initial-state_shifts_from_this_one_eV": [-0.06, 0.32], "correction_for_the_hole's_images_already_included_eV": 2.29}}, {"line": "C 1s", "atom": "C3", "which_is": "C in Ru(C6H6)(chd) (which has no bond to the surface), bonded to H, 2 C and Ru", "atoms_like_it_with_itself": 6, "bond_lengths_ang": {"H": [1.08], "C": [1.41, 1.42], "Ru": [2.22]}, "height_over_the_clean_face's_outermost_heavy_atom_ang": 2.1, "binding_energy_eV": {"r²SCAN": 290.39, "HSE06": 290.51, "PBEsol": 290.43}, "shifts": [{"from": "free Ru(C6H6)(chd)'s C bonded to H, 2 C and Ru (the mean of 6 such atoms, at 290.33 eV in r²SCAN, which lie from 290.23 to 290.40)", "eV": {"r²SCAN": 0.06, "HSE06": 0.06, "PBEsol": 0.02}, "initial-state_part_in_r²SCAN_eV": 0.56, "final-state_part_in_r²SCAN_eV": -0.5}], "in_r²SCAN": {"bader_charge_without_and_with_the_hole_e": [-0.09, -1.24], "species'_gain_of_bader_electrons_with_the_hole": 0.06, "range_of_the_like_atoms'_initial-state_shifts_from_this_one_eV": [-0.06, 0.17], "correction_for_the_hole's_images_already_included_eV": 2.29}}, {"line": "C 1s", "atom": "C4", "which_is": "C in Ru(C6H6)(chd) (which has no bond to the surface), bonded to 2 H and 2 C", "atoms_like_it_with_itself": 2, "bond_lengths_ang": {"H": [1.09, 1.1], "C": [1.52, 1.53]}, "height_over_the_clean_face's_outermost_heavy_atom_ang": 4.2, "binding_energy_eV": {"r²SCAN": 289.99, "HSE06": 289.97, "PBEsol": 290.07}, "shifts": [{"from": "free Ru(C6H6)(chd)'s C bonded to 2 H and 2 C", "eV": {"r²SCAN": 0.25, "HSE06": 0.25, "PBEsol": 0.22}, "initial-state_part_in_r²SCAN_eV": 0.74, "final-state_part_in_r²SCAN_eV": -0.49}], "in_r²SCAN": {"bader_charge_without_and_with_the_hole_e": [0.05, -1.07], "species'_gain_of_bader_electrons_with_the_hole": 0.05, "correction_for_the_hole's_images_already_included_eV": 2.41}}], "agreement_of_the_functionals": {"shifts_whose_sign_they_agree_on": 3, "shifts_whose_sign_they_disagree_on": 0, "other_shifts_within_0.1_eV_of_zero_in_one_or_more": 1, "their_mean_span": "0.03 eV, or 19% of the shifts' mean size"}, "structure": {"about": "In Å, with z along the outward normal. The atoms with lines are numbered, and the rest of the species and the slab's nearest atoms follow.", "cell_ang": [[12.857, 0.0, 0.0], [-2.052, 12.692, 0.0], [0.0, 0.0, 24.0]], "atoms": ["Ru1 0.00 0.00 0.00", "C2 -1.49 1.45 -0.57", "C3 -1.17 -1.85 -0.35", "C4 -1.12 2.23 1.78", "C -0.13 -1.85 -1.30", "C -0.89 -1.74 1.03", "C 0.46 -1.61 1.45", "C 1.51 -1.60 0.51", "C 1.21 -1.70 -0.87", "H -0.36 -1.90 -2.36", "H -2.20 -1.88 -0.70", "H -1.70 -1.73 1.75", "H 0.68 -1.47 2.50", "H 2.53 -1.49 0.84", "H 2.02 -1.71 -1.59", "C -2.14 2.08 0.65", "C -0.19 1.87 -1.00", "C 0.76 2.00 0.05", "C 0.23 1.68 1.34", "H -1.01 3.28 2.08", "H -1.45 1.69 2.67", "H -2.98 1.46 0.96", "H -2.58 3.06 0.38", "H -2.18 1.14 -1.35", "H 0.09 2.01 -2.04", "H 1.80 2.22 -0.13", "H 0.96 1.56 2.14", "H 1.60 0.47 -1.98", "H -1.56 3.47 -2.01", "O -3.77 -2.22 -2.43", "H 2.20 3.46 -2.17", "O 2.12 0.79 -2.75", "O -1.09 1.90 -4.24", "H -3.66 -3.18 -2.43", "O -1.09 -3.74 -4.20", "O -2.22 -0.47 -3.75", "O 0.29 -0.27 -4.47", "O 1.72 4.27 -2.35", "O 2.65 -1.28 -4.32", "O -1.81 4.02 -2.76", "O 1.50 -3.62 -3.74", "Si 0.23 -4.62 -3.83", "Si 1.84 0.11 -4.20", "Si -1.92 3.29 -4.21", "Si -1.19 0.35 -4.69", "Si 2.53 -2.84 -4.72", "Si -3.50 -1.47 -3.85", "O -0.13 -5.33 -2.41"]}, "run_times": ["the ground state of a slab in VASP, in PBEsol and then r²SCAN and then HSE06, with its answer to a field (139 atoms): 2,213 s on 16 vCPUs (AMD EPYC).", "a core hole of a slab in VASP, in PBEsol and then r²SCAN and then HSE06, 4 runs (139 atoms): 993 to 1,302 s each on 16 vCPUs (AMD EPYC, Intel Xeon)."]}